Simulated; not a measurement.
{"formula": "Ba4RhAg2", "space_group": "C2/m", "property": "Bader charges", "method": {"name": "r²SCAN, with Bader's analysis of the density", "program": "our DFT code", "known_error": "In our tests on over 100 crystals, our DFT code's and VASP's mean charges of an element differed by 0.01 e in the median, and by about 0.3 e at most, in perchlorates, where our DFT code's match a calculation with all the electrons."}, "notes": ["Sites are numbered by element in the order of the structure's list, and are given only where an element's atoms differ by 0.05 e or more.", "A Bader charge is not an oxidation state: in a salt it's usually smaller, and in an alloy it also counts how the atoms share the space.", "Our own script averages the atoms' charges, and gives any maximum of the density on a bond between two like atoms of a non-metal or metalloid to those atoms.", "Electrons between the atoms, as in an electride, count as an atom's unless the density has a maximum there."], "values": {"mean_charges_e": {"Ba": 0.93, "Rh": -1.8, "Ag": -0.95}, "charges_of_unlike_sites_e": {"Ba1": 0.97, "Ba2": 0.88}, "mean_basin_volumes_Å3": {"Ba": 38.5, "Rh": 41.8, "Ag": 37.9}}, "structure": {"cell": {"a": 16.801, "b": 4.72, "c": 6.996, "beta": 101.66}, "sites": [["Ba", "4i", 0.1474, 0, 0.8167], ["Ba", "4i", 0.4192, 0, 0.7409], ["Rh", "2a", 0, 0, 0], ["Ag", "4i", 0.2394, 0, 0.3791]], "relaxed_in": "r²SCAN", "starting_structure": "a calculated one from the Alexandria database"}, "ground_state": {"method": "r²SCAN", "program": "our DFT code", "energy_above_hull_meV_per_atom": 33, "magnetic_order": "none"}, "run_times": {"this_property": ["Our DFT code, r²SCAN single point with Bader charges (7 atoms, 360 k-points, spin-polarised): 66 s on 16 vCPUs (AMD EPYC)."]}}